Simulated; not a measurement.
{"series": "H on the dangling bonds in a stack of Al₂O₃ on Ga-terminated GaAs(001)", "what_changes": "the site", "about": "These values are gathered from the members' own records, and the series may have further members that aren't given here. A pair of members is compared in the methods that have both. The methods disagree on it if two put it in opposite orders, each by more than any stated margin, and it's otherwise too close to tell if one is within that margin. Signs are counted likewise. A percentage is null where the mean size is within the margin. Agreement between methods doesn't show that they're right.", "quantities": [{"quantity": "the binding energy against the free atoms or radicals, in eV, with the Fermi level at mid-gap in GaAs", "methods_and_checks": ["Plane-wave PAW DFT, with waves that fade out about a cutoff of 510 eV and end at 561, the one k-point (¼, ¼, ¼) and 0.01 eV of Gaussian smearing. The meta-GGA r²SCAN and the screened hybrid HSE06 each relaxed all the atoms, at a fixed lattice. The learned potential PET-MAD proposed the forms. Each defect is in its lowest held charge, and a group such as OH is whole unless a note says otherwise. A layer's band edges are calculated apart, in the same functional on a k-mesh, and lined up by the potential at its inner atoms. They are the bulk material's, and lack a thin layer's confinement, though a monolayer's are those of the lone sheet. A crystal's have r²SCAN's shift from spin–orbit coupling, which nothing else has, and a glass's lie in the tails of its bands. Against 10 measured activation energies of H₂'s reaction with dangling bonds and of the H's loss, with zero-point terms, HSE06 was 0.35 eV off on average (16% of their size). That missed our marks, but beat predicting no change between like cases. The others' mean misses were: HISS 0.36 eV (17%), r²SCAN 0.39 eV (18%). At the Si and Ge of a channel, its barriers counted from H₂ in the gas were on average 0.33 eV too low (21%), and its energies to free an H atom 0.48 eV too high (18%). Some of the measured barriers count from H₂ dissolved in the oxide, which could move that first error by 0.1 eV (6%) either way. Those are all in Si, SiGe, SiC or SiO₂, and no other material's, passivant's or step's energy was checked. r²SCAN's anharmonic X–H stretches were on average 2.6% from 12 measured ones, some of them on free surfaces. That failed our check, as it did no better between like cases than predicting no change. Against 10 measured levels of dangling bonds at Si and SiC under SiO₂, HSE06 was 0.58 eV off on average (28% of the gap). That failed our check, as it did no better between like cases than predicting no change. On Si its +1/0 levels were on average 0.31 eV too low (28%), and its 0/−1 levels 0.13 eV too high (12%). On SiC those of a C adatom over a second-layer C, which may not be the measured centre, were 2.01 eV too high (62%). Against 46 measured levels of main-group defects in bulk crystals, placed in the middle of such stacks' channels, HSE06 gave a value for 43, and was 0.13 eV off on average (7% of the gap). That missed our marks, but beat predicting no change between like cases. Against 24 measured levels of transition metals placed likewise, HSE06 was 0.18 eV off on average (13% of the gap). That passed our check. Against 9 measured levels in insulators, which are less surely assigned, HSE06 gave a value for 7, and was 0.54 eV off on average (8% of the insulator's calculated gap), mostly too low. That missed our marks, but beat predicting no change between like cases. Against 36 measured valence offsets at insulators, HSE06 was 0.73 eV off on average (36% of their size), mostly too low. That missed our marks, but beat predicting no change between like cases. HSE06's isotropic hyperfine couplings were a median of 22% from 9 measured ones. That missed our marks, but beat predicting no change between like cases. For Al₂O₃ on Ga-terminated GaAs(001), the HSE06 barrier for holes from GaAs into amorphous Al₂O₃, as a mean over its interfaces, is 0.04 eV (1%) under the median of 3 laboratories' measurements, which span 0.7 eV. For Al₂O₃ on Ga-terminated GaAs(001), the HSE06 barrier for electrons from the valence edge of GaAs into amorphous Al₂O₃, as a mean over its interfaces, is 0.83 eV (24%) under the median of 2 laboratories' measurements. "], "members": [{"member": "a dangling bond on Ga, backed by two As and one O, at H115, 0.7 Å into the GaAs from interface 1, the upper cation-terminated (001) face of GaAs under Al₂O₃", "note": "At mid-gap HSE06 has the charge +1 when bare, and 0 with the passivant. Bare: In charge +1 the atoms ended in different forms in HSE06 and r²SCAN, so part of their difference is one of structure.", "HSE06": 2.61, "HISS": 2.64, "r²SCAN": 2.83}, {"member": "a dangling bond on Ga, backed by two As and one O, at H121, 0.5 Å into the GaAs from interface 2, the lower cation-terminated (001) face of GaAs under Al₂O₃", "note": "At mid-gap HSE06 has the charge +1 when bare, and 0 with the passivant.", "HSE06": 2.98, "HISS": 3.1, "r²SCAN": 3.16}], "agreement": {"margin": 0.05, "all methods": {"on_each_member's_sign": {"agree": 2, "disagree": 0}, "on_each_pair's_order": {"agree": 1, "disagree": 0}}, "HISS against HSE06": {"on_each_member's_sign": {"agree": 2, "disagree": 0}, "on_each_pair's_order": {"agree": 1, "disagree": 0}, "mean_difference": 0.075, "mean_absolute_difference_as_percent_of_the_mean_size": 2.7, "mean_absolute_difference_in_changes_between_members_as_percent_of_their_mean_size": 24.3}, "r²SCAN against HSE06": {"on_each_member's_sign": {"agree": 2, "disagree": 0}, "on_each_pair's_order": {"agree": 1, "disagree": 0}, "mean_difference": 0.2, "mean_absolute_difference_as_percent_of_the_mean_size": 7.2, "mean_absolute_difference_in_changes_between_members_as_percent_of_their_mean_size": 10.8}}}, {"quantity": "the energy that passivation takes up, in eV, with atoms exchanged with their elements and the Fermi level at mid-gap in GaAs", "methods_and_checks": ["Plane-wave PAW DFT, with waves that fade out about a cutoff of 510 eV and end at 561, the one k-point (¼, ¼, ¼) and 0.01 eV of Gaussian smearing. The meta-GGA r²SCAN and the screened hybrid HSE06 each relaxed all the atoms, at a fixed lattice. The learned potential PET-MAD proposed the forms. Each defect is in its lowest held charge, and a group such as OH is whole unless a note says otherwise. A layer's band edges are calculated apart, in the same functional on a k-mesh, and lined up by the potential at its inner atoms. They are the bulk material's, and lack a thin layer's confinement, though a monolayer's are those of the lone sheet. A crystal's have r²SCAN's shift from spin–orbit coupling, which nothing else has, and a glass's lie in the tails of its bands. Against 10 measured activation energies of H₂'s reaction with dangling bonds and of the H's loss, with zero-point terms, HSE06 was 0.35 eV off on average (16% of their size). That missed our marks, but beat predicting no change between like cases. The others' mean misses were: HISS 0.36 eV (17%), r²SCAN 0.39 eV (18%). At the Si and Ge of a channel, its barriers counted from H₂ in the gas were on average 0.33 eV too low (21%), and its energies to free an H atom 0.48 eV too high (18%). Some of the measured barriers count from H₂ dissolved in the oxide, which could move that first error by 0.1 eV (6%) either way. Those are all in Si, SiGe, SiC or SiO₂, and no other material's, passivant's or step's energy was checked. r²SCAN's anharmonic X–H stretches were on average 2.6% from 12 measured ones, some of them on free surfaces. That failed our check, as it did no better between like cases than predicting no change. Against 10 measured levels of dangling bonds at Si and SiC under SiO₂, HSE06 was 0.58 eV off on average (28% of the gap). That failed our check, as it did no better between like cases than predicting no change. On Si its +1/0 levels were on average 0.31 eV too low (28%), and its 0/−1 levels 0.13 eV too high (12%). On SiC those of a C adatom over a second-layer C, which may not be the measured centre, were 2.01 eV too high (62%). Against 46 measured levels of main-group defects in bulk crystals, placed in the middle of such stacks' channels, HSE06 gave a value for 43, and was 0.13 eV off on average (7% of the gap). That missed our marks, but beat predicting no change between like cases. Against 24 measured levels of transition metals placed likewise, HSE06 was 0.18 eV off on average (13% of the gap). That passed our check. Against 9 measured levels in insulators, which are less surely assigned, HSE06 gave a value for 7, and was 0.54 eV off on average (8% of the insulator's calculated gap), mostly too low. That missed our marks, but beat predicting no change between like cases. Against 36 measured valence offsets at insulators, HSE06 was 0.73 eV off on average (36% of their size), mostly too low. That missed our marks, but beat predicting no change between like cases. HSE06's isotropic hyperfine couplings were a median of 22% from 9 measured ones. That missed our marks, but beat predicting no change between like cases. For Al₂O₃ on Ga-terminated GaAs(001), the HSE06 barrier for holes from GaAs into amorphous Al₂O₃, as a mean over its interfaces, is 0.04 eV (1%) under the median of 3 laboratories' measurements, which span 0.7 eV. For Al₂O₃ on Ga-terminated GaAs(001), the HSE06 barrier for electrons from the valence edge of GaAs into amorphous Al₂O₃, as a mean over its interfaces, is 0.83 eV (24%) under the median of 2 laboratories' measurements. "], "members": [{"member": "a dangling bond on Ga, backed by two As and one O, at H115, 0.7 Å into the GaAs from interface 1, the upper cation-terminated (001) face of GaAs under Al₂O₃", "note": "At mid-gap HSE06 has the charge +1 when bare, and 0 with the passivant. Bare: In charge +1 the atoms ended in different forms in HSE06 and r²SCAN, so part of their difference is one of structure.", "HSE06": -0.34, "HISS": -0.38, "r²SCAN": -0.5}, {"member": "a dangling bond on Ga, backed by two As and one O, at H121, 0.5 Å into the GaAs from interface 2, the lower cation-terminated (001) face of GaAs under Al₂O₃", "note": "At mid-gap HSE06 has the charge +1 when bare, and 0 with the passivant.", "HSE06": -0.72, "HISS": -0.84, "r²SCAN": -0.82}], "agreement": {"margin": 0.05, "all methods": {"on_each_member's_sign": {"agree": 2, "disagree": 0}, "on_each_pair's_order": {"agree": 1, "disagree": 0}}, "HISS against HSE06": {"on_each_member's_sign": {"agree": 2, "disagree": 0}, "on_each_pair's_order": {"agree": 1, "disagree": 0}, "mean_difference": -0.08, "mean_absolute_difference_as_percent_of_the_mean_size": 15.1, "mean_absolute_difference_in_changes_between_members_as_percent_of_their_mean_size": 21.1}, "r²SCAN against HSE06": {"on_each_member's_sign": {"agree": 2, "disagree": 0}, "on_each_pair's_order": {"agree": 1, "disagree": 0}, "mean_difference": -0.13, "mean_absolute_difference_as_percent_of_the_mean_size": 24.5, "mean_absolute_difference_in_changes_between_members_as_percent_of_their_mean_size": 15.8}}}]}